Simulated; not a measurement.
{"formula": "Zr6FeZn5", "space_group": "Immm", "property": "electric field gradients and quadrupole couplings", "method": {"name": "r²SCAN", "program": "dft", "known_error": "In our tests on 74 crystals, none a known magnet or with a U, 83 quadrupole couplings lay typically 10% from the measured ones, but small ones can be far off, and in four salts with nearly degenerate d orbitals Fe's Mössbauer splittings were mostly 1.6 to 3 times too large."}, "notes": ["The gradients are for atoms at rest. Vzz is the tensor's principal value of largest size. A coupling is the size of eQVzz/h, for the isotope's tabulated quadrupole moment Q (Stone, IAEA, INDC(NDS)-0833, 2021). A site's number counts its element's sites in the structure's order.", "The gradients are those of the magnetic state, whose order, uneven filling of the orbitals or slight distortion can give a site a gradient or an asymmetry that the structure's symmetry forbids. Where it makes a site's atoms differ, the largest is given. An NQR line leaves out the hyperfine field of that order, which would split it.", "The remaining notes are on the crystal's structure and ground state.", "r²SCAN puts the magnetic metals Cr, Fe and Co too low in energy beside many of their compounds, so one that has been made can seem unstable, most of all where that element is among its competing phases.", "r²SCAN can give a metal moments that are too large, or that the real one lacks, and can choose the wrong order."], "caution": "Some of these results are doubtful; see the notes after them.", "values": {"sites": {"Zr1": {"Vzz_1e21_V_per_m2": -3.44, "asymmetry": 0.02, "isotope": "91Zr", "quadrupole_coupling_size_MHz": 14.6, "highest_NQR_line_MHz": 4.39}, "Zr2": {"Vzz_1e21_V_per_m2": -2.01, "asymmetry": 0.61, "isotope": "91Zr", "quadrupole_coupling_size_MHz": 8.56, "highest_NQR_line_MHz": 2.42}, "Fe": {"Vzz_1e21_V_per_m2": 0.26, "asymmetry": 0.82}, "Zn1": {"Vzz_1e21_V_per_m2": -0.64, "asymmetry": 0.42, "Vzz_axis": "along c", "isotope": "67Zn", "quadrupole_coupling_size_MHz": 1.88, "highest_NQR_line_MHz": 0.546}, "Zn2": {"Vzz_1e21_V_per_m2": 0.18, "asymmetry": 0.26, "Vzz_axis": "along c", "isotope": "67Zn", "quadrupole_coupling_size_MHz": 0.519, "highest_NQR_line_MHz": 0.154}, "Zn3": {"Vzz_1e21_V_per_m2": 0.21, "asymmetry": 0.37, "Vzz_axis": "along a", "isotope": "67Zn", "quadrupole_coupling_size_MHz": 0.633, "highest_NQR_line_MHz": 0.185}}}, "structure": {"cell": {"a": 4.684, "b": 6.605, "c": 14.048}, "sites": [["Zr", "4g", 0, 0.2432, 0], ["Zr", "8l", 0, 0.2541, 0.3368], ["Fe", "2b", 0, 0.5, 0.5], ["Zn", "2c", 0.5, 0.5, 0], ["Zn", "4i", 0, 0, 0.1707], ["Zn", "4j", 0.5, 0, 0.3327]], "relaxed_in": "r²SCAN", "starting_structure": "a calculated one from the Alexandria database"}, "ground_state": {"method": "r²SCAN", "program": "dft", "energy_above_hull_meV_per_atom": 35, "magnetic_order": "ferrimagnetic"}, "notes_on_the_results": {"notes": ["At Zn2, a coarser mesh of k-points changes the gradient by 5%.", "At Zr1, Zr2 and Fe, a coarser mesh of k-points may change the gradient by up to a quarter, or by 0.04 × 10²¹ V/m² where it is small.", "Where the asymmetry is near 1, Vzz's sign and axis say little."]}, "run_times": {"this_property": ["r²SCAN single point with electric field gradients, 2 runs (12 atoms, spin-polarised): 49 s (432 k-points) and 1.8 min (960 k-points) on 16 vCPUs (AMD EPYC)."]}}